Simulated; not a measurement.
{"formula": "Sr2CaSiO", "space_group": "P4/mmm", "property": "electric field gradients and quadrupole couplings", "method": {"name": "r²SCAN", "program": "dft", "known_error": "These runs use's own PAW data, which differ from the ground state's."}, "notes": ["The gradients are for atoms at rest. Vzz is the tensor's principal value of largest size. A coupling is the size of eQVzz/h, for the isotope's tabulated quadrupole moment Q (Stone, IAEA, INDC(NDS)-0833, 2021)."], "caution": "Some of these results are doubtful; see the notes after them.", "values": {"sites": {"Sr": {"Vzz_1e21_V_per_m2": -6.89, "asymmetry": 0.02, "isotope": "87Sr", "quadrupole_coupling_size_MHz": 50.8, "highest_NQR_line_MHz": 8.47}, "Ca": {"Vzz_1e21_V_per_m2": -4.86, "asymmetry": 0.0, "isotope": "43Ca", "quadrupole_coupling_size_MHz": 4.79, "highest_NQR_line_MHz": 1.03}, "Si": {"Vzz_1e21_V_per_m2": -1.87, "asymmetry": 0.0}, "O": {"Vzz_1e21_V_per_m2": 1.5, "asymmetry": 0.0, "Vzz_axis": "along c (towards a neighbouring Ca)", "isotope": "17O", "quadrupole_coupling_size_MHz": 0.931, "highest_NQR_line_MHz": 0.279}}}, "structure": {"cell": {"a": 5.007, "c": 4.779}, "sites": [["Sr", "2e", 0, 0.5, 0.5], ["Ca", "1a", 0, 0, 0], ["Si", "1c", 0.5, 0.5, 0], ["O", "1b", 0, 0, 0.5]], "relaxed_in": "r²SCAN", "starting_structure": "a calculated one from the Alexandria database"}, "ground_state": {"method": "r²SCAN", "program": "dft", "energy_above_hull_meV_per_atom": 60, "magnetic_order": "none"}, "notes_on_the_results": {"notes": ["By Löwdin's projections in the DFT code, O's p orbital along the axis of Vzz holds 1.66 electrons, and the two across it 1.68 each on average. These counts move charge from anions to cations, so they compare only between sites with like neighbours, and to about 0.03 electron. In our tests an imbalance of under 0.2 electron followed the gradient poorly.", "At Sr, Ca and Si, a coarser mesh of k-points may change the gradient by up to a quarter, or by 0.04 × 10²¹ V/m² where it is small.", "The remaining notes are on the crystal's structure and ground state.", "The ground state's bands, in r²SCAN, touch or overlap only slightly, and that functional can close a real gap."]}, "run_times": {"this_property": ["r²SCAN single point with electric field gradients (5 atoms, 3,072 k-points): 46 s on 4 vCPUs (Intel Xeon).", "r²SCAN single point with electric field gradients on a coarser k-mesh as a check (5 atoms, 1,458 k-points): 22 s on 4 vCPUs (Intel Xeon).", "r²SCAN single point (5 atoms, 320 k-points): 11 s on 4 vCPUs (Intel Xeon).", "Together these used 5.3 vCPU-minutes."]}}